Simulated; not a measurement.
{"formula": "C11H9ClN2O4", "space_group": "P-1", "property": "band gap", "method": {"name": "HSE06, without phonons or spin–orbit coupling, but for the values that name the coupling", "program": "dft", "known_error": ""}, "notes": ["Coordinates of k are in the reciprocal axes of the conventional cell."], "structure": {"cell": {"a": 7.49, "b": 7.184, "c": 11.179, "alpha": 107.3, "beta": 98.57, "gamma": 104.9}, "sites": [["C", "2i", 0.035, 0.3974, 0.1834], ["C", "2i", 0.0353, 0.2064, 0.9541], ["C", "2i", 0.078, 0.0679, 0.7335], ["C", "2i", 0.1172, 0.0126, 0.317], ["C", "2i", 0.12, 0.3232, 0.0889], ["C", "2i", 0.1363, 0.5215, 0.3126], ["C", "2i", 0.1501, 0.1683, 0.8656], ["C", "2i", 0.1625, 0.8701, 0.1011], ["C", "2i", 0.17, 0.62, 0.822], ["C", "2i", 0.2335, 0.9798, 0.2321], ["C", "2i", 0.3403, 0.5854, 0.3778], ["H", "2i", 0.1758, 0.1001, 0.4189], ["H", "2i", 0.1743, 0.0477, 0.6711], ["H", "2i", 0.232, 0.5634, 0.8932], ["H", "2i", 0.2629, 0.851, 0.0422], ["H", "2i", 0.2604, 0.777, 0.8414], ["H", "2i", 0.2728, 0.3622, 0.1192], ["H", "2i", 0.3542, 0.5561, 0.4686], ["H", "2i", 0.4153, 0.5018, 0.3169], ["H", "2i", 0.4087, 0.7501, 0.401], ["O", "2i", 0.0462, 0.7043, 0.4892], ["O", "2i", 0.1738, 0.4942, 0.6964], ["O", "2i", 0.4254, 0.1835, 0.9975], ["O", "2i", 0.4521, 0.3336, 0.8562], ["N", "2i", 0.0182, 0.5863, 0.3787], ["N", "2i", 0.3568, 0.2348, 0.9104], ["Cl", "2i", 0.4782, 0.0879, 0.2939]], "relaxed_in": "r²SCAN+rVV10", "starting_structure": "a measured one from the Crystallography Open Database"}, "values": {"band_gap_eV": 2.16, "gap_type": "indirect", "valence_top_at": "zone-boundary point k = (0.5, 0, 0)", "conduction_bottom_at": "zone-boundary point k = (0, 0, 0.5)", "least_direct_gap_eV": 2.21, "least_direct_gap_at": "zone-boundary point k = (0.5, 0, 0)", "band_gap_with_spin_orbit_eV": 2.16}, "ground_state": {"method": "r²SCAN+rVV10", "program": "dft", "energy_above_hull_meV_per_atom": 510, "band_gap_eV": 1.43, "magnetic_order": "none"}, "notes_on_the_results": {"notes": ["Spin–orbit coupling doesn't change the gap in r²SCAN on this structure, and so is taken not to change HSE06's.", "The remaining notes are on the crystal's structure and ground state.", "Its volume ends 7% smaller and its cell's b ends 7% shorter than in the measured structure from which it began. The calculation leaves out thermal and zero-point expansion."]}, "run_times": {"this_property": ["HSE06 single point with band energies (54 atoms, 24 k-points, bands at 4 k-points): 59 s on 32 vCPUs (Intel Xeon).", "r²SCAN single point, 2 runs (54 atoms): 10 s (18 k-points) and 12 s (90 k-points) on 16 vCPUs.", "r²SCAN single point with band energies, 2 runs (54 atoms, 18 k-points): 11 s (bands at 30 k-points) and 22 s (bands at 108 k-points) on 16 vCPUs (AMD EPYC).", "r²SCAN+SOC single point with band energies (54 atoms, 18 k-points, with a search for the band edges over many further k-points): 31 s on 16 vCPUs (Intel Xeon).", "Together these used 54 vCPU-minutes.", "Of these, the runs added for a study of the band edges with spin–orbit coupling (methods run: r²SCAN, r²SCAN+SOC) used 23 vCPU-minutes.", "A calculation may also rest on runs that weren't added for it."]}}